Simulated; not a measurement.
{"formula": "CoW3(PO4)6", "space_group": "R3", "property": "band gap and magnetic moments under pressure", "method": {"name": "r²SCAN+U (U = 2.3 eV on Co and 3 eV on W), from cells of slightly less and more volume with the shape and atoms relaxed, at 0 K", "program": "dft", "known_error": "In our tests of r²SCAN on nine mostly stiff crystals without moments, the gap's dE/d ln V was on average 1.0 eV from the measured one and its dE/dP 7 meV per GPa, though a soft crystal's error per GPa can be many times that, and those tests say nothing of a magnet's slopes."}, "notes": ["The slopes leave out spin–orbit coupling, which can change them.", "The remaining notes are on the crystal's structure and ground state.", "The gap in r²SCAN+U may be too narrow, but a U on Mo or W can also open a gap in a crystal that is really a metal.", "The magnetic orders were compared without spin–orbit coupling, which is strong on W, and can change which is lowest.", "r²SCAN+U can choose the wrong magnetic order, or give one to a crystal that really has none."], "caution": "Some of these results are doubtful; see the notes after them.", "structure": {"cell": {"a": 8.602, "c": 21.789}, "sites": [["Co", "3a", 0, 0, -0.0013], ["W", "3a", 0, 0, 0.2176], ["W", "3a", 0, 0, 0.5011], ["W", "3a", 0, 0, 0.7162], ["P", "9b", 0.0051, 0.2841, 0.1071], ["P", "9b", -0.0012, 0.7149, 0.6104], ["O", "9b", -0.0176, 0.8142, 0.5526], ["O", "9b", 0.0504, 0.2098, 0.766], ["O", "9b", 0.0095, 0.8224, 0.2699], ["O", "9b", 0.069, 0.2233, 0.0545], ["O", "9b", 0.1483, 0.4696, 0.8348], ["O", "9b", 0.1464, 0.488, 0.12], ["O", "9b", 0.1769, 0.7199, 0.3331], ["O", "9b", 0.1805, 0.739, 0.6134]], "relaxed_in": "r²SCAN+U (U = 2.3 eV on Co and 3 eV on W)", "starting_structure": "a calculated one from the Materials Project"}, "values": {"gap_slope_with_pressure_meV_per_GPa": 7.3, "gap_slope_with_log_volume_eV": -0.48, "least_direct_gap_slope_with_log_volume_eV": -0.44, "log_moment_slope_with_log_volume": 0.11, "hydrostatic_bulk_modulus_GPa": 65.7}, "ground_state": {"method": "r²SCAN+U", "program": "dft", "energy_above_hull_meV_per_atom": 17, "band_gap_eV": 1.24, "band_gap_with_spin_orbit_eV": 1.14, "magnetic_order": "ferrimagnetic", "kind_of_order_is_decided_in_this_method": false}, "notes_on_the_results": {"notes": ["With 2% less and more volume (steps of 0.02 in ln V), and the shape and atoms relaxed, in the same magnetic order, the pressure changes by +1.32 and −1.31 GPa, which is a bulk modulus of 65.7 GPa. Each 1% of volume changes a by 0.23% and c by 0.54%.", "The r²SCAN+U gap changes by +9 meV when squeezed and by −10 meV when stretched, so dE/d ln V is −0.48 eV and dE/dP is 7.3 meV per GPa.", "The least direct gap changes by +9 meV when squeezed and by −9 meV when stretched, so its dE/d ln V is −0.44 eV and its dE/dP is 6.8 meV per GPa.", "The integral of the spin density's size, which is 0.15 μB per atom, changes by −0.21% when squeezed and by +0.25% when stretched, so d ln m/d ln V is 0.11. The net moment doesn't change.", "A small strain leads to a lower energy, so the structure may be unstable, and these results are for it with its symmetry kept.", "A slope of under 1 eV in the volume is within the method's error, so even its sign is unsure.", "The remaining notes are on the crystal's structure and ground state.", "The magnetic order is undecided, since the lowest states are too close to rank with confidence.", "The gap depends on the order: in r²SCAN+U and on the same k-points, another state, with opposed spins and no net moment, has a gap that is 0.13 eV wider."]}, "run_times": {"this_property": ["r²SCAN+U relaxation in a fixed cell, 7 runs (34 atoms, 98 k-points, spin-polarised): from 88 s (6 steps) to 3.2 min (8 steps) on 16 vCPUs, summing to 15 min.", "r²SCAN+U single point with band energies, 3 runs (34 atoms, 98 k-points, bands at 34 k-points, spin-polarised): 54 to 59 s each on 16 vCPUs (AMD EPYC), summing to 2.9 min.", "Together these used 4.7 vCPU-hours."]}}